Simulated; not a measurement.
{"formula": "Cu2InGaS4", "space_group": "I-4", "property": "point defect", "of": {"defect": "F on S's site"}, "method": {"name": "r²SCAN supercell at one k-point, searched from several starting structures in PBEsol, corrected for its size, and set against HSE06's band edges", "program": "VASP 6.6.1, with our DFT code for the band edges and the permittivity, and pydefect 0.10.1 for the correction", "known_error": "Twenty donors' levels were 0.15 eV from measured ones on average, but the seven deeper than 0.1 eV were 0.4 off and the worst 1.4; formation energies were 0.5 eV off for Schottky and Frenkel pairs, nearly all in halides, and a like calculation of neutral oxygen vacancies was 0.8 eV off."}, "notes": ["Charges from +1 to −3 were calculated, in a supercell of 48 atoms whose images lie 10.1 Å apart. There, at one mean-value k-point, away from Γ, VASP relaxed 18 defect structures with PBEsol, and then, with r²SCAN, the best at each charge that the defect held. A relaxation stops, often at its first step in the second functional, once it is predicted to gain under 4 meV more in the first or 8 meV in the second, and that gain is counted. One that runs out of steps may have up to 50 meV left. The size correction (after Kumagai and Oba) uses a static permittivity of 10.3 to 10.9 by axis.", "F₂ is taken as no richer than at 1000 K and 1 bar, and all else is at 0 K.", "Only the nearest neighbours are listed, so longer bonds may be left out.", "The remaining notes are on the crystal's structure and ground state.", "r²SCAN puts Cu's and Ag's filled d levels too high, so such a compound's gap is typically 0.6 to 1.1 eV too narrow, and can close."], "caution": "Some of these results are doubtful; see the notes after them.", "values": {"host_band_gap_eV": 1.67, "stable_charges": [1, -1], "further_charges_may_be_stable": true, "transition_levels": [{"charges": "+1/-1", "above_valence_band_eV": 1.25, "below_conduction_band_eV": 0.42}], "formation_energy_with_fermi_level_at_valence_band_top_eV": {"+1": 0.3, "-1": 2.81, "-2": 5.18}, "formation_energy_with_fermi_level_in_mid_gap_eV": 1.14, "growth_for_these_energies": {"favours_the_defect": "most", "chemical_potentials_from_elements_at_0_K_eV": {"F": -3.69, "S": -1.16}, "in_equilibrium_with": ["elemental Cu", "solid GaF₃ from the Materials Project", "solid InS from the Materials Project"]}}, "structure": {"cell": {"a": 5.416, "c": 10.839}, "sites": [["Cu", "2a", 0, 0, 0], ["Cu", "2c", 0, 0.5, 0.25], ["In", "2b", 0, 0, 0.5], ["Ga", "2d", 0, 0.5, 0.75], ["S", "8g", 0.2342, 0.2363, 0.8685]], "relaxed_in": "r²SCAN", "starting_structure": "a calculated one from the Open Quantum Materials Database"}, "ground_state": {"method": "r²SCAN", "program": "our DFT code", "energy_above_hull_meV_per_atom": 4, "magnetic_order": "none"}, "notes_on_the_results": {"notes": ["Aligned by the mean electrostatic potential, HSE06's valence-band top lies 0.71 eV below r²SCAN's, and its conduction-band bottom 0.15 eV above r²SCAN's, whose gap is 0.81 eV with the supercell's settings. Unless it is said below, a deep level stays put while those edges move, so its depth changes by that edge's shift.", "The level (+1/−1) takes more than one electron at once, but there the charge 0 lies 0.07 eV higher with its electron self-trapped (and its self-interaction taken out), so near that a negative U isn't shown.", "At a charge of +1, it has 1 Ga at 1.93 Å and 1 In at 2.21 Å, where S had 2 Cu at 2.31 Å, 1 Ga at 2.30 Å and 1 In at 2.48 Å (of which 2 Cu are now 3.20 to 3.52 Å away), and lies 0.8 Å off the site. At a charge of −1, it has 1 In at 2.18 Å and 2 Cu at 2.21 to 2.32 Å, where S had 2 Cu at 2.31 Å, 1 Ga at 2.30 Å and 1 In at 2.48 Å (of which 1 Ga is now 3.22 Å away), and lies 1.2 Å off the site, and one In atom has moved 0.8 Å towards the defect's site.", "These energies put the crystal 4 meV per atom above its competing phases of other formulas, which is within the functional's error, so it is taken as level with them, which narrows the chemical potentials' range or fixes them.", "The following capture's numbers are only for information, and aren't settled, since one of its two states is never stable. At a charge of 0 the defect can capture a hole from the valence-band top, which frees 1.32 eV. The atoms then move, by 4.1 amu^½ Å in mass-weighted distance, and give 0.47 eV to phonons, so the emission peaks at 0.85 eV. Of that relaxation, 0.04 eV is the correction for the cell's size, mostly for the ions' polarisation beyond it. The motion and its forces are only those within the cell. By the forces that set off that motion, the phonons' mean energy is 30 meV, and so the Huang–Rhys factor is 16. That makes the band 0.28 eV wide at half its height in the cold, and 0.39 eV at 300 K. The two states' parabolas cross 0.38 eV up, which is the classical barrier to capture without light. Any error in HSE06's gap passes into these energies. This capture is at the level (+1/0), 1.32 eV above the valence-band top and 0.35 eV below the conduction-band bottom. That isn't among the levels above, since the state at a charge of 0 misses being stable by 0.07 eV where it comes nearest. In that state the electron traps itself. 33% of its orbital is on one In, with 28% in all on three S nearby. The In's bond to F, of 2.21 Å, lengthens by 0.17 Å, and its 3 bonds to S, of 2.47 Å, lengthen by 0.15 Å. The In moves 0.23 Å relative to those neighbours.", "With the Fermi level at the valence-band top, the formation energy is 1.62 eV at a charge of 0 and 7.50 eV at −3. By these runs those charges are never stable, and in a larger cell the defect may not keep −3."]}, "run_times": {"this_property": ["Our DFT code, r²SCAN single point (8 atoms, 75 k-points): 11 s on 4 vCPUs (AMD EPYC).", "Our DFT code, HSE06 single point (8 atoms, 5×5×5 k-mesh): 37 s on 16 vCPUs (AMD EPYC).", "Our DFT code, r²SCAN single point with band energies (8 atoms, 128 k-points, bands at 4 k-points): 14 s on 4 vCPUs (AMD EPYC).", "Our DFT code, r²SCAN DFPT Γ-point phonons, permittivity and Born charges with their ground state (8 atoms, 245 k-points, further k-points of its own for the field's response): 67 s on 16 vCPUs (AMD EPYC).", "pydefect, finite-size charge corrections, 22 runs: 2 to 3 s each on 4 vCPUs, summing to 60 s.", "Its runs, timed or not, include those on the perfect crystal, and any on an element, but not those behind its hull of competing phases."]}}